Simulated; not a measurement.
{"formula": "RbYS2", "space_group": "R-3m", "property": "point defect", "of": {"defect": "P on S's site"}, "method": {"name": "HSE06 supercell at one k-point, with the atoms held where r²SCAN+rVV10 left them after a search in PBEsol, and corrected for its size", "program": "VASP 6.6.1, with our DFT code for the band gap and the permittivities, and pydefect 0.10.1 for the correction"}, "notes": ["Charges from +3 to −1 were calculated, in a supercell of 48 atoms whose images lie 11.4 Å apart. There, at one mean-value k-point, away from Γ, VASP relaxed 18 defect structures with PBEsol, and then, with r²SCAN+rVV10, the best at each charge that the defect held. A relaxation stops, often at its first step in the second functional, once it is predicted to gain under 4 meV more in the first or 8 meV in the second, and that gain is counted. One that runs out of steps may have up to 50 meV left. The size correction (after Kumagai and Oba) uses a static permittivity of 7.2 to 12.4 by axis.", "Only the nearest neighbours are listed, so longer bonds may be left out.", "The remaining notes are on the crystal's structure and ground state.", "The gap in r²SCAN+rVV10 is typically 20 to 30% too narrow, by our tests."], "caution": "Some of these results are doubtful; see the notes after them.", "values": {"host_band_gap_eV": 3.27, "stable_charges": [3, 1, 0, -1], "further_charges_may_be_stable": true, "transition_levels": [{"charges": "+3/+1", "above_valence_band_eV": 0.62, "below_conduction_band_eV": 2.64}, {"charges": "+1/0", "above_valence_band_eV": 1.09, "below_conduction_band_eV": 2.18}, {"charges": "0/-1", "above_valence_band_eV": 1.36, "below_conduction_band_eV": 1.91}]}, "structure": {"cell": {"a": 4.046, "c": 22.828}, "sites": [["Rb", "3a", 0, 0, 0], ["Y", "3b", 0, 0, 0.5], ["S", "6c", 0, 0, 0.2313]], "relaxed_in": "r²SCAN+rVV10", "starting_structure": "a measured one from the Crystallography Open Database"}, "ground_state": {"method": "r²SCAN+rVV10", "program": "our DFT code", "energy_above_hull_meV_per_atom": 0, "magnetic_order": "none"}, "notes_on_the_results": {"notes": ["VASP then ran HSE06 on five of the defect's structures and on the perfect cell, with the atoms held. Those are the states that were stable in r²SCAN or might become so, and the hybrid hasn't tested any other charge. The valence-band top is the perfect cell's highest level, moved by r²SCAN's step from its k-point to the true top, and the gap of 3.3 eV is HSE06's by our DFT code.", "As the Fermi level rises through the gap, the defect's charge goes from +3 to +1, then 0, then −1. (+3/+1) lies 0.62 eV above the valence-band top and 2.64 eV below the conduction-band bottom. It takes more than one electron at once, but there the charge +2 lies 0.01 eV higher, so near that a negative U isn't shown. (+1/0) lies 1.09 eV above the valence-band top and 2.18 eV below the conduction-band bottom. (0/−1) lies 1.36 eV above the valence-band top and 1.91 eV below the conduction-band bottom.", "Counting from the valence-band top, the study from r²SCAN+rVV10's energies, in the same gap, has (+3/+2) at 0.42 eV; (+2/+1) at 0.63 eV; (+1/0) at 0.79 eV; (0/−1) at 1.36 eV.", "At a charge of −1, it has 3 Y at 2.72 Å and 3 Rb at 3.28 Å, where S had 3 Y at 2.76 Å and 3 Rb at 3.30 Å. At a charge of 0, with one unpaired electron and 61% of the atoms' spin on one P, it has 3 Y at 2.81 Å and 3 Rb at 3.35 Å, where S had 3 Y at 2.76 Å and 3 Rb at 3.30 Å. At a charge of +1, it has 1 S at 2.27 Å, 3 Y at 2.73 to 2.94 Å and 1 Rb at 3.40 Å, where S had 3 Y at 2.76 Å and 3 Rb at 3.30 Å (of which 2 Rb are now 3.75 Å away), and lies 0.6 Å off the site, and one S atom has moved 0.8 Å towards the defect's site. At a charge of +3, it has 2 S at 2.18 Å and 3 Y at 2.59 to 2.94 Å, where S had 3 Y at 2.76 Å and 3 Rb at 3.30 Å (of which 3 Rb are now 4.26 to 4.69 Å away), and lies 1.4 Å off the site, and one Y atom has moved 0.8 Å away from the defect's site.", "In r²SCAN another spin lay about as low at a charge of +1. The hybrid wasn't run with that spin, so such a charge may be more stable than it seems here.", "HSE06 often makes so wide a gap too narrow, by a few tenths of an eV or, in the widest, by over 2 eV, so levels may lie further from one edge or both than is given, and one just inside the true gap may be missed."], "on_the_method": {"known_error": "Only two deep acceptors' levels were checked, which were 0.06 and 0.13 eV deeper than measured."}}, "run_times": {"this_property": ["Our DFT code, r²SCAN single point, 2 runs (4 atoms): 4 s (100 k-points) and 6 s (392 k-points) on 4 vCPUs (AMD EPYC).", "Our DFT code, r²SCAN single point with band energies, 2 runs (4 atoms, 100 k-points): 4 s (bands at 8 k-points) and 6 s (bands at 68 k-points) on 4 vCPUs (AMD EPYC).", "Our DFT code, HSE06 single point (4 atoms, 100 k-points): 10 s on 16 vCPUs (AMD EPYC).", "Our DFT code, r²SCAN single point with band energies (4 atoms, 196 k-points, bands at 4 k-points): 5 s on 4 vCPUs (AMD EPYC).", "Our DFT code, r²SCAN DFPT Γ-point phonons, permittivity and Born charges with their ground state (4 atoms, 100 k-points, further k-points of its own for the field's response): 23 s on 4 vCPUs (AMD EPYC).", "pydefect, finite-size charge corrections, 24 runs: 2 to 3 s each on 4 vCPUs (AMD EPYC), summing to 50 s.", "Its runs, timed or not, include those on the perfect crystal, and the semilocal search for the defect's structures."]}}